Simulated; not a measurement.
{"step": "CH3NH* → CH2NH* + H*", "face": "η₂-CuAl(001)", "about": "Part of a network of reactions for the thermal atomic layer deposition of CuAl on itself. The slab was cut from the crystal at rev-vdW-DF2's lattice (a = 12.064, b = 4.085, c = 6.914 Å), and is 11.3 Å thick, with its lowest 70% of atoms held and Al and Cu outermost. That cell is monoclinic, with β = 124.9°. In rev-vdW-DF2 it had the lowest surface energy of 43 endings of 6 low-index faces that aren't polar, each in its smallest cell, at chemical potentials midway between those of the film's equilibria with its two neighbouring solids. In rev-vdW-DF2's tests of this slab with Cl, CO and an adatom, a finer k-mesh than the energies' moved an energy of adsorption by up to 0.02 eV (1.6%), a wider cell (where the site was the same) by 0.01 eV (1.1%), and more held layers by 0.05 eV (3.6%), where the percentages are of those energies' mean size. The film is taken to be this form of the crystal, though it may grow in another, or be amorphous.", "method": "Plane-wave PAW DFT in our DFT code. rev-vdW-DF2 made the structures and vibrations, from starts that learned potentials proposed, and r²SCAN+rVV10, optB88-vdW and RPBE are single points on those structures. optB88-vdW is close kin to rev-vdW-DF2, so their agreement shows little, and RPBE has no dispersion, so it binds large fragments too weakly. A star marks what is adsorbed. Each fragment is alone in its cell on a clean face, where a film that grows is crowded and rough. Energies are electronic, with no zero-point energy unless they say so. The slab is Al60Cu55, with its lowest 80 atoms held, in a cell of 1.23 nm² by 27.5 Å, with a dipole correction. Its k-mesh is 2×2 shifted for structures and 3×3 shifted for energies, which are extrapolated from a Gaussian smearing of 0.2 eV. Each energy had a search for lower electronic states. rev-vdW-DF2's also tested for a magnet, and the other methods have spin only where it found one. Wavenumbers are with the slab held still, so by the reduced mass the stretch of a bond to one of its atoms is too low, by up to about half where that atom is much the lighter. Reactants and products are each at their lowest found, and apart, from runs that aren't among those timed here. Atoms count as bonded within 1.22 times the sum of their covalent radii plus 0.1 Å, and hollows of different stacking aren't told apart.", "search": "The learned potential PET-MAD began 18 scans and 40 guesses with the bonds half made, and refined the lowest, which it also tried at 24 other places. Another learned potential climbed from 32 copies of the lowest tops. DFT tried 4 of the lowest paths, and a lower one may exist. Moves between sites and conformers are taken to be faster than the step. One calculator jumped between all these structures, which is the likely cause of any warning on its trajectory's energy.", "known_errors": ["Against 15 barriers of small molecules on Ru, Rh, Ir and NiAl, derived from measurements (three are those of functionals that match molecular beams, one of them RPBE), the mean absolute error was 0.41 eV (46% of the mean size) in rev-vdW-DF2, 0.50 (55%) in r²SCAN+rVV10, 0.35 (39%) in optB88-vdW and 0.16 (18%) in RPBE. On average rev-vdW-DF2 put the 7 from the gas 0.56 eV (77%) too low, the 5 splittings on the surface 0.29 eV (31%) too low and the 3 recombinations 0.28 eV (22%) too high. In rev-vdW-DF2, 29 differences between them of over 0.2 eV (0.87 on average) were 58% off, and 86% had the right sign. So rev-vdW-DF2 missed our pass mark (0.2 eV and 25%, with differences under 50% off and 85% right in sign). RPBE met it. Trends between faces are barely tested. No measured case had a halogen, a precursor or a large ligand, or was on Mo or a silicide.", "A random 162 steps were searched again on PET-MAD alone, about three times as hard and from another seed. In rev-vdW-DF2 its top was over 0.1 eV lower (about 14% of a typical barrier) in 24, and that much higher in 11. Only 10 of the lower ones were converged saddles that lead to the products, and those were at most 0.5 eV lower.", "As a test of the program alone, VASP made r²SCAN+rVV10 single points on the same structures for 1099 steps of smaller fragments without spin. Its barriers differed from our DFT code's by a mean 0.004 eV (0.6% of their mean size), and by at most 0.03."], "outcome": "The top is a saddle that was converged on DFT's forces, with a negative curvature along its mode. DFT relaxations from its two sides gave the structures before and after it. Those could stop at 0.05 eV/Å, so either may be a shelf and no true minimum. The saddle's mode hardly changes the reacting C–H distance, so it's mainly another motion, such as a turn, a slide or an approach to the slab.", "top_above_the_reactants_eV": {"rev-vdW-DF2": 1.23, "r²SCAN+rVV10": 1.34, "optB88-vdW": 1.18, "RPBE": 1.28, "range": "0.16 eV, 13% of their mean size (0.16 eV without RPBE)"}, "reaction_energy_eV": {"rev-vdW-DF2": 0.34, "r²SCAN+rVV10": 0.47, "optB88-vdW": 0.23, "RPBE": 0.48, "range": "0.25 eV, 66% of their mean size (0.24 eV without RPBE)", "signs": "agree"}, "rates": {"about": "By transition-state theory, at kT/h over the highest in free energy of the top and the two sides, with no tunnelling, diffusion or count of equivalent paths. Where two fragments meet, a constant is per site, and is to be multiplied by both coverages. The adsorbate's atoms vibrate harmonically on a rigid slab, with imaginary modes and those under 50 cm⁻¹ raised to that, which understates the entropy of what is loosely bound.", "°C": [200, 300, 400], "forward": {"rev-vdW-DF2_zero_point_change_to_the_top_eV": -0.16, "rev-vdW-DF2_prefactor_over_the_top_at_300_°C_per_s": "5.3e+12", "log10_rate_constant_per_s": {"rev-vdW-DF2": [1.3, 3.4, 4.8], "r²SCAN+rVV10": [0.1, 2.4, 4.0], "optB88-vdW": [1.8, 3.8, 5.2], "RPBE": [0.8, 3.0, 4.5], "range": [1.7, 1.4, 1.2], "range_without_RPBE": [1.7, 1.4, 1.2]}}, "backward": {"rev-vdW-DF2_zero_point_change_to_the_top_eV": -0.01, "rev-vdW-DF2_prefactor_over_the_top_at_300_°C_per_s": "1.9e+13", "log10_rate_constant_per_s": {"rev-vdW-DF2": [3.8, 5.5, 6.7], "r²SCAN+rVV10": [4.0, 5.7, 6.9], "optB88-vdW": [3.2, 5.0, 6.3], "RPBE": [4.8, 6.3, 7.4], "range": [1.6, 1.3, 1.1], "range_without_RPBE": [0.8, 0.7, 0.6]}}}, "in_rev-vdW-DF2": {"apart": {"CH3NH*": "N to 2 Al", "CH2NH*": "C to 1 Al; N to 2 Al", "H*": "H to 1 Al"}, "along_the_path": {"before": {"eV_against_the_top_on_the_structures_mesh": -0.65, "parting_C1–H3_Å": 1.13, "bonded": "N to 1 Al"}, "top": {"eV_against_the_top_on_the_structures_mesh": 0.0, "parting_C1–H3_Å": 2.95, "bonded": "H to 1 Al; N to 1 Al"}, "after": {"eV_against_the_top_on_the_structures_mesh": -0.44, "parting_C1–H3_Å": 3.58, "bonded": "C to 1 Al; H to 1 Al; N to 1 Al"}}, "at_the_top": {"bonds_to_the_slab_Å": {"H3–Al(s)": [1.61], "N5–Al(s)": [1.94]}, "own_bonds_Å": {"C1–H2": 1.09, "C1–H4": 1.09, "C1–N5": 1.32, "N5–H6": 1.03}, "bader_charge_e": -1.1, "bader_charges_e": {"C1": 0.47, "H2": 0.05, "H3": -0.7, "H4": 0.08, "N5": -1.36, "H6": 0.37}, "work_function_eV": {"clean": 4.09, "with_it": 3.9}, "largest_move_of_a_slab_atom_Å": 0.38, "wavenumbers_cm-1": "37i 122 217 242 377 406 440 510 801 853 1061 1316 1353 1492 1726 3025 3143 3373", "structure_Å": "C1 0.00 0.00 2.46; H2 0.50 -0.47 3.31; H3 -2.78 0.73 1.78; H4 -0.98 -0.36 2.15; N5 0.45 1.13 1.95; H6 1.32 1.46 2.37; Al(s) -3.09 0.30 0.26; Al(s) 0.20 1.84 0.15"}}, "run_times": ["a search for a fragment's poses with the learned potential PET-MAD (121 atoms): 347 s on 16 vCPUs (Intel Xeon).", "a search for a step's saddles with the learned potential PET-MAD (121 atoms): 1,822 s on 16 vCPUs (Intel Xeon).", "rev-vdW-DF2 search for a saddle and its ends in our DFT code, with the learned potential PET-MAD choosing the steps, 2 runs (121 atoms): 894 to 942 s each on 16 vCPUs (AMD EPYC, Intel Xeon).", "rev-vdW-DF2 relaxation of a slab in our DFT code (115 atoms): 109 s on 16 vCPUs (Intel Xeon).", "rev-vdW-DF2 single point on a slab in our DFT code, with a search for lower electronic states, 3 runs (115 to 121 atoms): 61 to 696 s each on 16 vCPUs (AMD EPYC, Intel Xeon).", "r²SCAN+rVV10 single point on a slab in our DFT code, with a search for lower electronic states, 2 runs (115 to 121 atoms): 171 to 430 s each on 16 vCPUs (AMD EPYC, Intel Xeon).", "optB88-vdW single point on a slab in our DFT code, with a search for lower electronic states, 2 runs (115 to 121 atoms): 118 to 266 s each on 16 vCPUs (AMD EPYC, Intel Xeon).", "RPBE single point on a slab in our DFT code, with a search for lower electronic states, 2 runs (115 to 121 atoms): 43 to 109 s each on 16 vCPUs (AMD EPYC, Intel Xeon).", "searches for saddles and their ends with a learned potential, and not DFT (121 atoms): 38 s on one shared H100.", "rev-vdW-DF2 force constants of an adsorbate by finite differences in our DFT code (121 atoms): 795 s on 16 vCPUs (AMD EPYC)."]}